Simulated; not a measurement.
{"formula": "Pm2TbYN4", "space_group": "P2/m", "property": "refractive index and optical absorption", "method": {"name": "r²SCAN by independent particles, moved to HSE06's gap, without excitons, local fields, phonons or spin–orbit coupling", "program": "our DFT code", "known_error": "We have no test with 4f electrons held in the core, and in our tests on 54 other crystals with direct gaps over 1.2 eV, it missed the refractive index measured below the gap by 3% on average."}, "notes": ["The onsets share the error of HSE06's gap. In our tests on six semiconductors with 4f electrons in the core, HSE06's gap was narrower than the measured one, mostly an edge of absorption, by 0.35 eV on average and by up to 0.6.", "The remaining notes are on the crystal's structure and ground state.", "Pm and Tb are calculated as trivalent, with their 4f electrons held in the core, so those moments and levels are left out. Their PAW files are pslibrary's, regenerated with an added f projector that was set by agreement with VASP."], "caution": "Some of these results are doubtful; see the notes after them.", "structure": {"cell": {"a": 6.132, "b": 3.541, "c": 6.137, "beta": 109.45}, "sites": [["Pm", "1a", 0, 0, 0], ["Pm", "1e", 0.5, 0.5, 0], ["Tb", "1f", 0, 0.5, 0.5], ["Y", "1g", 0.5, 0, 0.5], ["N", "2m", 0.2478, 0, 0.7421], ["N", "2n", 0.2532, 0.5, 0.2582]], "relaxed_in": "r²SCAN", "starting_structure": "a calculated one from the Alexandria database"}, "values": {"refractive_index_at_long_wavelengths": 3.33, "electronic_permittivity": 11.1, "refractive_index_at_589_nm": 2.8, "refractive_index_at_589_nm_by_polarisation": {"nearly perpendicular to the ab plane": 2.79, "at 5° from a": 2.81, "along b": 2.81}, "birefringence_at_long_wavelengths": 0.026, "birefringence_at_589_nm": 0.017, "abbe_number": null, "onset_of_direct_absorption_at_1_per_μm_eV": 0.93, "onset_above_band_gap_eV": 0.19, "onset_of_direct_absorption_at_10_per_μm_eV": 1.07, "direct_absorption_at_589_nm_per_μm": 22, "efficiency_of_an_ideal_solar_cell_0.5_μm_thick_by_direct_absorption_percent": 21.9}, "ground_state": {"method": "r²SCAN", "program": "our DFT code", "energy_above_hull_meV_per_atom": 13, "magnetic_order_without_4f_moments": "none"}, "notes_on_the_results": {"notes": ["Every transition is moved up by 0.47 eV, which makes the least direct gap 0.73 eV, as in HSE06. That is also its band gap.", "The transition across r²SCAN's least direct gap, at Γ, is weak: its Kane energy 2|p|²/m is 0.05 eV, as a mean over polarisations. That is summed over the 3 transitions within about 0.03 eV of the lowest. The first transition at that point whose mean Kane energy is 1 eV or more lies 0.26 eV higher.", "The polarisations' onsets lie close together: their spread, from where one reaches 1 per μm to where all do, is 0.02 eV.", "Up to 8 eV, the mean ε₂, smoothed by 0.1 eV, has a peak of 7.8 at 1.3 eV.", "Light of 589 nm lies above the direct gap, so the index there is the real part of a complex one, which we haven't tested and which can change fast with the wavelength. The mean index doesn't rise from 656 nm to 486, where it is 2.91 and 2.66, so it has no Abbe number.", "Sunlight (AM1.5G) offers 58.8 mA/cm² above the band gap of 0.73 eV, of which a film 500 nm thick on a mirror, with no reflection at its front, absorbs 52.7. With only the radiative loss of a perfect absorber with that gap, a film's efficiency would be 21.9%. That is as uncertain as the absorption near the edge.", "The shift exceeds the gap that it corrects, so the strength of the absorption near the edge is uncertain. The 4f electrons of Pm and Tb are held in the core, so every transition from or to them is missing, and the real crystal can absorb light below these onsets.", "The remaining notes are on the crystal's structure and ground state.", "In r²SCAN, a gap as narrow as this crystal's is often half the real one, or less."]}, "run_times": {"this_property": ["Our DFT code, HSE06 single point (8 atoms, 128 k-points): 56 s on 16 vCPUs (Intel Xeon).", "Our DFT code, HSE06 single point with band energies (8 atoms, 128 k-points, bands at 5 k-points): 2.2 min on 16 vCPUs (Intel Xeon).", "Our DFT code, r²SCAN single point with independent-particle optics (8 atoms, 250 k-points, 79 bands, k·p interpolation between the k-points): 1.7 min on 4 vCPUs (Intel Xeon).", "Our DFT code, r²SCAN single point with independent-particle optics (8 atoms, 250 k-points, 1 k-point for the optics, 31 empty bands): 41 s on 4 vCPUs (Intel Xeon).", "Together these used 59 vCPU-minutes."]}}